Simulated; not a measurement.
{"formula": "Bi4Ir2O11", "space_group": "P-1", "property": "Mössbauer parameters", "of": {"nucleus": "193Ir"}, "method": {"name": "r²SCAN", "program": "dft", "known_error": "These runs use the DFT code's usual PAW data, as the ground state did."}, "notes": ["The hyperfine field rests on the calculated magnetic order, leaves out its orbital and dipolar parts, which can be as large, and isn't given as a value. It has hardly been tested at this nucleus, and may be several times off.", "Spin–orbit coupling is left out, which can move the gradients at and beside Bi and Ir. In our tests it moved some heavy elements' by next to nothing, and Bi's in Bi₂Se₃ by over half.", "The gradients are those of the magnetic state, whose order, uneven filling of the orbitals or slight distortion can give a site a gradient or an asymmetry that the structure's symmetry forbids.", "The gradient at Ir depends on how its open d shell is filled, which spin–orbit coupling, left out here, can change. In our tests on four salts of Fe with nearly degenerate d orbitals, the splittings were mostly 1.6 to 3 times too large.", "The remaining notes are on the crystal's structure and ground state.", "The magnetic orders were compared without spin–orbit coupling, which is strong on Ir, and can change which is lowest.", "r²SCAN can choose the wrong magnetic order, or give one to a crystal that really has none."], "caution": "The crystal's structure or ground state is in some doubt; see the notes after the results.", "structure": {"cell": {"a": 6.568, "b": 7.546, "c": 9.722, "alpha": 79.07, "beta": 88.2, "gamma": 89.99}, "sites": [["Bi", "2i", 0.0145, 0.0482, 0.3258], ["Bi", "2i", 0.1065, 0.5465, 0.3328], ["Bi", "2i", 0.2476, 0.3691, 0.0233], ["Bi", "2i", 0.2502, 0.8706, 0.0231], ["Ir", "2i", 0.4339, 0.2021, 0.69], ["Ir", "2i", 0.4365, 0.6993, 0.6923], ["O", "2i", 0.0398, 0.1009, 0.102], ["O", "2i", 0.0806, 0.6009, 0.1091], ["O", "2i", 0.1387, 0.2386, 0.6663], ["O", "2i", 0.1416, 0.6697, 0.6749], ["O", "2i", 0.267, 0.2801, 0.2622], ["O", "2i", 0.269, 0.8413, 0.2668], ["O", "2i", 0.3393, 0.9492, 0.6969], ["O", "2i", 0.3931, 0.1551, 0.889], ["O", "2i", 0.4045, 0.6505, 0.8951], ["O", "2i", 0.4738, 0.5533, 0.2913], ["O", "2i", 0.5003, 0.7521, 0.5014]], "relaxed_in": "r²SCAN", "starting_structure": "a guess, made by putting other elements into another crystal's structure, and relaxing or resizing it with learned potentials"}, "values": {"sites": {"Ir1": {"isomer_shift_mm_per_s": -0.22, "quadrupole_splitting_mm_per_s": 2.37, "Vzz_1e21_V_per_m2": 14.9, "asymmetry": 0.43, "Vzz_axis": "towards a neighbouring O", "contact_hyperfine_field_T": null}, "Ir2": {"isomer_shift_mm_per_s": -0.26, "quadrupole_splitting_mm_per_s": 2.79, "Vzz_1e21_V_per_m2": 17.6, "asymmetry": 0.38, "Vzz_axis": "towards a neighbouring O", "contact_hyperfine_field_T": null}}, "mean_isomer_shift_mm_per_s": -0.24}, "ground_state": {"method": "r²SCAN", "program": "dft", "energy_above_hull_meV_per_atom": 17, "magnetic_order": "antiferromagnetic", "kind_of_order_is_decided_in_this_method": false}, "notes_on_the_results": {"notes": ["The parameters are for atoms at rest. Velocities are for the γ ray of 73 keV. The splitting has the sign of eQVzz, for the ground level's tabulated quadrupole moment Q of +751 mb (Stone, IAEA, INDC(NDS)-0833, 2021). A site's number counts its element's sites in the structure's order.", "At Ir1 the calculation gives a contact hyperfine field of size 32.0 T.", "At Ir2 the calculation gives a contact hyperfine field of size 33.0 T.", "By Löwdin's projections in the DFT code, Ir1's d orbitals hold 6.79 electrons, and dxy + dx²−y² − (dxz + dyz)/2 − dz² is +0.43, with z along the axis of Vzz; Ir2's d orbitals hold 6.79 electrons, and dxy + dx²−y² − (dxz + dyz)/2 − dz² is +0.42, with z along the axis of Vzz. These counts move charge from anions to cations, so they compare only between sites with like neighbours, and to about 0.03 electron. A positive imbalance makes Vzz more positive, but uneven p orbitals, which aren't counted, often outweigh it.", "The isomer shift is against Ir metal, from the density at the nucleus by a straight line that is fitted to the measured shifts of 7 sites. So few sites make the known error itself unsure, and five of them are complex ions, which we calculated in salts of our own choice.", "The remaining notes are on the crystal's structure and ground state.", "The magnetic order is undecided, since the lowest states are too close to rank with confidence.", "Without a U, the gap in r²SCAN of a compound with moments on an open d shell can be several times too narrow.", "We don't give the band gap with spin–orbit coupling, which is in doubt."]}, "run_times": {"this_property": ["r²SCAN single point with electric field gradients (68 atoms, 112 k-points, spin-polarised): 22 min on 60 vCPUs (Intel Xeon).", "r²SCAN single point with electric field gradients on a coarser k-mesh as a check (68 atoms, 60 k-points, spin-polarised): 5.7 min on 16 vCPUs (Intel Xeon).", "r²SCAN single point (68 atoms, 112 k-points, spin-polarised): 32 min on 16 vCPUs (AMD EPYC).", "Together these used 32 vCPU-hours."]}}